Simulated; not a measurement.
{"material": "amorphous Pd₈₁Si₁₄Cu₅", "nominal_atomic_percent": {"Cu": 5.0, "Pd": 81.0, "Si": 14.0}, "how_its_cells_were_made": "The learned potential PET-MAD-S 1.6 cooled 6 melts of about 100 atoms (starting temperature 1800 to 1900 K) at 20 to 21 K/ps, with its pressure corrected to DFT's, to 45% of their starting temperature, and then to 300 K in a few ps. VASP, in r²SCAN at one k-point, without spin, then relaxed each glass's atoms and volume at 0 K. So fast a quench leaves more disorder than a real glass has, and the composition may really crystallise or unmix.", "cell": "Number 1 of 6. One cell's values scatter about the glass's.", "atoms_in_the_cell": {"Cu": 4, "Pd": 79, "Si": 14}, "structure": {"method": "A learned potential's quench, relaxed in r²SCAN by VASP.", "cubic_cell_side_angstrom": 11.288, "positions_angstrom": {"Cu": [[8.34, 2.37, 10.59], [9.23, 0.33, 9.93], [11.25, 5.89, 1.79], [10.02, 10.18, 1.39]], "Pd": [[2.58, 9.77, 11.0], [10.21, 1.36, 0.87], [3.72, 2.57, 2.74], [5.24, 4.39, 4.86], [0.74, 3.74, 7.83], [6.02, 6.91, 5.95], [10.4, 8.42, 3.29], [1.52, 0.87, 0.95], [4.97, 5.09, 10.82], [6.89, 6.78, 9.73], [1.96, 0.67, 9.08], [1.96, 4.57, 3.62], [8.26, 2.84, 1.96], [2.63, 4.45, 9.74], [0.73, 11.26, 6.24], [3.24, 3.98, 6.94], [10.66, 3.41, 3.1], [1.59, 7.26, 3.15], [8.65, 5.83, 2.32], [8.03, 4.32, 4.41], [3.35, 10.83, 6.56], [8.45, 10.31, 7.9], [1.41, 3.74, 1.08], [10.5, 5.97, 7.11], [1.09, 7.72, 5.87], [6.16, 6.92, 1.17], [6.47, 3.6, 9.18], [4.21, 10.37, 9.0], [4.23, 1.94, 5.47], [1.97, 6.34, 8.03], [9.33, 0.52, 5.83], [5.16, 10.93, 4.37], [1.13, 2.61, 5.31], [4.03, 7.59, 9.97], [4.06, 11.2, 1.73], [9.25, 6.93, 0.04], [6.18, 8.86, 8.32], [3.2, 8.94, 4.5], [1.64, 9.32, 8.27], [1.42, 9.84, 2.26], [11.01, 0.49, 3.48], [8.0, 1.9, 7.84], [6.04, 0.06, 6.96], [0.06, 10.51, 10.45], [3.79, 8.13, 7.21], [9.52, 3.9, 8.96], [2.47, 0.36, 4.04], [4.94, 5.67, 8.09], [7.69, 4.92, 7.05], [4.45, 1.87, 8.39], [5.71, 9.52, 0.04], [9.85, 3.28, 6.07], [3.32, 2.3, 10.98], [10.58, 8.13, 9.08], [6.95, 1.99, 5.35], [3.79, 8.45, 1.72], [5.98, 4.24, 2.18], [10.07, 4.13, 0.44], [3.26, 6.2, 5.42], [10.18, 9.14, 6.06], [7.59, 4.73, 0.0], [6.18, 1.49, 2.81], [8.32, 7.6, 7.44], [6.67, 0.34, 9.59], [0.42, 2.57, 10.23], [8.48, 7.08, 4.77], [8.37, 11.12, 3.36], [0.21, 5.66, 10.06], [5.95, 2.3, 0.23], [5.76, 8.34, 3.61], [8.0, 8.71, 1.95], [4.13, 6.09, 2.89], [0.29, 8.14, 0.58], [7.57, 9.56, 5.39], [2.41, 6.31, 0.63], [10.78, 5.78, 4.37], [7.72, 0.17, 0.79], [10.65, 1.39, 8.11], [8.29, 9.25, 10.42]], "Si": [[6.58, 6.11, 3.58], [2.39, 1.75, 7.1], [3.7, 4.36, 1.26], [5.36, 9.23, 6.0], [1.38, 2.16, 2.91], [6.25, 10.32, 2.3], [1.18, 5.11, 5.87], [1.63, 7.67, 10.01], [5.76, 3.45, 6.97], [10.77, 10.33, 8.12], [0.8, 9.63, 4.48], [4.65, 0.41, 10.81], [9.08, 6.14, 9.14], [9.01, 2.05, 4.09]]}}, "density": {"method": "The volume that VASP's r²SCAN gave after the learned potential's quench.", "known_error": "Against 31 measured amorphous metals it was 3% high on average, and its root-mean-square error in a change was 9%.", "g_per_cm3": 10.5}, "resistivity": {"method": "Calculated by the Kubo–Greenwood formula, in r²SCAN without spin, by our plane-wave PAW DFT code, at 500 eV on a shifted 3×3×3 mesh. The formula's delta function is broadened to a half-width of 0.1 eV at 1/e of its height. The conductivity is averaged over the axes. The structure is VASP's relaxed one, with no thermal motion, so the temperature enters only by the Fermi function. Spin–orbit coupling, localisation beyond the cell, and a real sample's impurities, voids and surfaces are left out.", "known_error": "It narrowly missed our bar on 93 measured amorphous metals with under 40% of Mn, Fe and Co. It was about 10% low on average, and the root-mean-square error of the logarithm was 26% (32% among films), against 53% for one constant. By a split made afterwards, the 71 that are based on transition metals give 21% against 28%, with 83% of clearly different pairs in the right order, where our bar is 85%. All ten that measure over 300 µΩ cm came out at 0.4 to 0.7 of that. Only one of the 93 held nitrogen, and none was a boride or phosphide of an early transition metal.", "cautions": ["Some of these results are doubtful; see the notes after them."], "at_300_k_microohm_cm": 80.1, "at_other_broadenings_microohm_cm": {"0.05 eV": 72.3, "0.2 eV": 103.0, "0.4 eV": 135.0}, "notes_on_the_results": {"cautions": ["In this cell, the program found no broadening at which the conductivity is level at 300 K.", "Halving or doubling the broadening changes it by over a fifth, so it isn't converged.", "Among the 16 checked alloys that were calculated at under 100 µΩ cm, one constant did nearly as well as this method (27% against 24%), and so good a conductor can need a larger cell."]}}, "density_of_states": {"method": "Our sums over the same levels, in r²SCAN without spin, by our plane-wave PAW DFT code, each broadened by exp(−x²/s²) with s = 0.15 eV, and counting both spins.", "known_error": "It wasn't checked against measurements. A measured Sommerfeld coefficient is larger than the bare one, by the electrons' coupling to vibrations and spins.", "at_the_fermi_level_per_ev_and_atom": 0.47}, "run_times": ["r²SCAN ground state and Kubo–Greenwood sums in our DFT code (97 atoms): 294 s on 16 vCPUs (AMD EPYC)."]}